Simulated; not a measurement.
{"series": "Ir(MeCp)(cod)* + O* → Ir(cyclo[C(CH2)CHCHCHCH])(cod)* + OH* (MeCp is methylcyclopentadienyl, C6H7) (cod is 1,5-cyclooctadiene, C8H12) on Ir(211)", "what_changes": "the layer that covers the face", "about": "These values are gathered from the members' own records, and the series may have further members that aren't given here. A pair of members is compared in the methods that have both. The methods disagree on it if two put it in opposite orders, each by more than any stated margin, and it's otherwise too close to tell if one is within that margin. Signs are counted likewise. A percentage is null where the mean size is within the margin. Agreement between methods doesn't show that they're right.", "quantities": [{"quantity": "the top above the reactants, in eV", "methods_and_checks": ["Plane-wave PAW DFT. rev-vdW-DF2 made the structures and vibrations, from starts that learned potentials proposed, and r²SCAN+rVV10, optB88-vdW and RPBE are single points on those structures. optB88-vdW is close kin to rev-vdW-DF2, so their agreement shows little. RPBE has no dispersion, so it binds large fragments too weakly, to the slab and to each other. A star marks what is adsorbed. Energies are electronic, with no zero-point energy unless they say so. PET-MAD ran with D3 dispersion. A covered cell keeps its whole layer, and no barrier to getting through that is counted. Against 15 barriers of small molecules on Ru, Rh, Ir and NiAl, derived from measurements (three are those of functionals that match molecular beams, one of them RPBE), the mean absolute error was 0.41 eV (46% of the mean size) in rev-vdW-DF2, 0.50 (55%) in r²SCAN+rVV10, 0.35 (39%) in optB88-vdW and 0.16 (18%) in RPBE. On average rev-vdW-DF2 put the 7 from the gas 0.56 eV (77%) too low, the 5 splittings on the surface 0.29 eV (31%) too low and the 3 recombinations 0.28 eV (22%) too high. In rev-vdW-DF2, 29 differences between them of over 0.2 eV (0.87 on average) were 58% off, and 86% had the right sign. So rev-vdW-DF2 missed our pass mark (0.2 eV and 25%, with differences under 50% off and 85% right in sign). RPBE met it. Trends between faces are barely tested. No measured case had a halogen, a precursor or a large ligand, or was on Mo or a silicide. That check is of clean faces. Among spectators only two values were checked, water's binding among O on Ru and CO's barrier to burning among O on Rh (with 0.44 of a layer, against the measured 0.5), and the mean absolute error was 0.18 eV (20% of the mean size) in rev-vdW-DF2, 0.33 (37%) in r²SCAN+rVV10, 0.18 (21%) in optB88-vdW and 0.27 (30%) in RPBE. These are too few for a pass."], "members": [{"member": "none", "rev-vdW-DF2": 1.48, "r²SCAN+rVV10": 1.52, "optB88-vdW": 1.56, "RPBE": 1.91}, {"member": "O*, 14 in the cell, or 7.7 a nm²", "note": "Its own record lists doubts.", "rev-vdW-DF2": 1.17, "r²SCAN+rVV10": 1.25, "optB88-vdW": 1.18, "RPBE": 1.12}], "agreement": {"margin": 0.05, "all methods but RPBE": {"on_each_member's_sign": {"agree": 2, "disagree": 0}, "on_each_pair's_order": {"agree": 1, "disagree": 0}}, "all methods": {"on_each_member's_sign": {"agree": 2, "disagree": 0}, "on_each_pair's_order": {"agree": 1, "disagree": 0}}, "r²SCAN+rVV10 against rev-vdW-DF2": {"on_each_member's_sign": {"agree": 2, "disagree": 0}, "on_each_pair's_order": {"agree": 1, "disagree": 0}, "mean_difference": 0.06, "mean_absolute_difference_as_percent_of_the_mean_size": 4.5, "mean_absolute_difference_in_changes_between_members_as_percent_of_their_mean_size": 12.9}, "optB88-vdW against rev-vdW-DF2": {"on_each_member's_sign": {"agree": 2, "disagree": 0}, "on_each_pair's_order": {"agree": 1, "disagree": 0}, "mean_difference": 0.045, "mean_absolute_difference_as_percent_of_the_mean_size": 3.4, "mean_absolute_difference_in_changes_between_members_as_percent_of_their_mean_size": 22.6}, "RPBE against rev-vdW-DF2": {"on_each_member's_sign": {"agree": 2, "disagree": 0}, "on_each_pair's_order": {"agree": 1, "disagree": 0}, "mean_difference": 0.19, "mean_absolute_difference_as_percent_of_the_mean_size": 18.1, "mean_absolute_difference_in_changes_between_members_as_percent_of_their_mean_size": 154.8}}}]}